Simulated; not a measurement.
{"formula": "CaGeIrO6", "space_group": "P-31c", "property": "infrared spectrum", "method": {"name": "r²SCAN, from the harmonic vibrations at Γ and the Born charges, with those charges from Berry phases, and with the electronic permittivity in HSE06", "program": "dft", "known_error": "In our tests of r²SCAN on 200 measured infrared and Raman lines of 41 crystals, half of the frequencies were within 1.6% and nine in ten within 7%, soft ones worst, but no intensity was compared with a measurement; none of those tests was on a magnet."}, "notes": ["In our tests HSE06's electronic permittivity was 5% below the measured one in MnO, and 7 to 25% below PBEsol+U's in four oxides.", "By symmetry, the optical modes are 3A1g + 8Eg, seen in Raman spectra alone; 5A2u + 9Eu, seen in infrared spectra alone; and 4A1u + 5A2g, seen in neither.", "Only a few kinds of bond are examined in naming a mode's motion, so it may also stretch others.", "The magnetic order has less symmetry than the atoms, and the modes are averaged over its domains, so any splitting that it causes is left out.", "The lines are at their harmonic, transverse frequencies. Stability away from Γ wasn't calculated. Intensities are areas, averaged over directions and for a mole of the formula as it's written. A relative one has the largest as 100, and is null where symmetry forbids the line. Brackets give the direction of the field that is absorbed. Only the main shares of the kinetic energy are given.", "The values leave out spin–orbit coupling.", "The remaining notes are on the crystal's structure and ground state.", "The magnetic orders were compared without spin–orbit coupling, which is strong on Ir, and can change which is lowest.", "r²SCAN can choose the wrong magnetic order, or give one to a crystal that really has none."], "caution": "The crystal's structure or ground state is in some doubt; see the notes after the results.", "structure": {"cell": {"a": 5.053, "c": 10.042}, "sites": [["Ca", "2b", 0, 0, 0], ["Ge", "2c", "1/3", "2/3", 0.25], ["Ir", "2d", "2/3", "1/3", 0.25], ["O", "12i", 0.0046, 0.3711, 0.1462]], "relaxed_in": "r²SCAN", "starting_structure": "a calculated one from the Alexandria database"}, "values": {"infrared_active_lines": 14, "strongest_line_cm-1": 507, "its_intensity_km_per_mol": 3861, "total_intensity_km_per_mol": 8150, "highest_polar_longitudinal_frequency_cm-1": 722, "lines": [{"frequency_cm-1": 67, "symmetry": "Eg", "relative_intensity": null, "raman_active": true, "kinetic_energy": "Ir 55%, O 25%, Ge 20%"}, {"frequency_cm-1": 94, "symmetry": "A2g", "relative_intensity": null, "raman_active": false, "kinetic_energy": "Ir 72%, O 22%"}, {"frequency_cm-1": 144, "symmetry": "A2u (∥ c)", "relative_intensity": 0, "raman_active": false, "kinetic_energy": "Ge 62%, Ir 34%"}, {"frequency_cm-1": 149, "symmetry": "A2g", "relative_intensity": null, "raman_active": false, "kinetic_energy": "Ge 78%"}, {"frequency_cm-1": 174, "symmetry": "Eu (⊥ c)", "relative_intensity": 1, "raman_active": false, "kinetic_energy": "Ca 94%"}, {"frequency_cm-1": 192, "symmetry": "Eu (⊥ c)", "relative_intensity": 7, "raman_active": false, "kinetic_energy": "Ca 88%"}, {"frequency_cm-1": 200, "symmetry": "A2u (∥ c)", "relative_intensity": 7, "raman_active": false, "kinetic_energy": "Ca 63%, O 35%"}, {"frequency_cm-1": 231, "symmetry": "Eu (⊥ c)", "relative_intensity": 3, "raman_active": false, "kinetic_energy": "O 88%"}, {"frequency_cm-1": 251, "symmetry": "Eg", "relative_intensity": null, "raman_active": true, "kinetic_energy": "O 88%"}, {"frequency_cm-1": 276, "symmetry": "A1u", "relative_intensity": null, "raman_active": false, "kinetic_energy": "Ca 98%"}, {"frequency_cm-1": 287, "symmetry": "A2g", "relative_intensity": null, "raman_active": false, "kinetic_energy": "O 92%"}, {"frequency_cm-1": 288, "symmetry": "A2u (∥ c)", "relative_intensity": 2, "raman_active": false, "kinetic_energy": "O 62%, Ca 26%"}, {"frequency_cm-1": 295, "symmetry": "Eu (⊥ c)", "relative_intensity": 42, "raman_active": false, "kinetic_energy": "Ge 58%, O 37%"}, {"frequency_cm-1": 298, "symmetry": "Eg", "relative_intensity": null, "raman_active": true, "kinetic_energy": "Ge 62%, O 29%"}, {"frequency_cm-1": 326, "symmetry": "Eu (⊥ c)", "relative_intensity": 11, "raman_active": false, "kinetic_energy": "O 62%, Ir 28%"}, {"frequency_cm-1": 328, "symmetry": "A1u", "relative_intensity": null, "raman_active": false, "kinetic_energy": "O 100%"}, {"frequency_cm-1": 334, "symmetry": "Eg", "relative_intensity": null, "raman_active": true, "kinetic_energy": "O 75%, Ir 23%"}, {"frequency_cm-1": 345, "symmetry": "A1g", "relative_intensity": null, "raman_active": true, "kinetic_energy": "O 100%"}, {"frequency_cm-1": 465, "symmetry": "Eu (⊥ c)", "relative_intensity": 7, "raman_active": false, "kinetic_energy": "O 97%", "motion": "stretches Ge–O"}, {"frequency_cm-1": 468, "symmetry": "Eg", "relative_intensity": null, "raman_active": true, "kinetic_energy": "O 99%", "motion": "stretches Ge–O"}, {"frequency_cm-1": 507, "symmetry": "Eu (⊥ c)", "relative_intensity": 100, "raman_active": false, "kinetic_energy": "O 90%", "motion": "stretches Ge–O and Ir–O"}, {"frequency_cm-1": 514, "symmetry": "Eg", "relative_intensity": null, "raman_active": true, "kinetic_energy": "O 90%", "motion": "stretches Ge–O and Ir–O"}, {"frequency_cm-1": 515, "symmetry": "A2u (∥ c)", "relative_intensity": 4, "raman_active": false, "kinetic_energy": "O 88%", "motion": "stretches Ge–O"}, {"frequency_cm-1": 521, "symmetry": "A2g", "relative_intensity": null, "raman_active": false, "kinetic_energy": "O 93%", "motion": "stretches Ge–O"}, {"frequency_cm-1": 596, "symmetry": "Eu (⊥ c)", "relative_intensity": 0, "raman_active": false, "kinetic_energy": "O 99%", "motion": "stretches Ir–O"}, {"frequency_cm-1": 601, "symmetry": "Eg", "relative_intensity": null, "raman_active": true, "kinetic_energy": "O 99%", "motion": "stretches Ir–O"}, {"frequency_cm-1": 634, "symmetry": "A1g", "relative_intensity": null, "raman_active": true, "kinetic_energy": "O 100%", "motion": "stretches Ge–O"}, {"frequency_cm-1": 637, "symmetry": "A1u", "relative_intensity": null, "raman_active": false, "kinetic_energy": "O 99%", "motion": "stretches Ge–O"}, {"frequency_cm-1": 644, "symmetry": "A2u (∥ c)", "relative_intensity": 19, "raman_active": false, "kinetic_energy": "O 87%", "motion": "stretches Ir–O"}, {"frequency_cm-1": 663, "symmetry": "Eu (⊥ c)", "relative_intensity": 7, "raman_active": false, "kinetic_energy": "O 95%"}, {"frequency_cm-1": 669, "symmetry": "Eg", "relative_intensity": null, "raman_active": true, "kinetic_energy": "O 95%", "motion": "stretches Ir–O and Ge–O"}, {"frequency_cm-1": 716, "symmetry": "A2g", "relative_intensity": null, "raman_active": false, "kinetic_energy": "O 86%", "motion": "stretches Ir–O"}, {"frequency_cm-1": 728, "symmetry": "A1u", "relative_intensity": null, "raman_active": false, "kinetic_energy": "O 99%", "motion": "stretches Ir–O"}, {"frequency_cm-1": 730, "symmetry": "A1g", "relative_intensity": null, "raman_active": true, "kinetic_energy": "O 100%", "motion": "stretches Ir–O"}]}, "ground_state": {"method": "r²SCAN", "program": "dft", "energy_above_hull_meV_per_atom": 12, "magnetic_order": "antiferromagnetic", "kind_of_order_is_decided_in_this_method": false}, "notes_on_the_results": {"notes": ["The Born charges, as means over directions and each element's atoms, are 2.80 for Ca, 4.38 for Ge, 5.19 for Ir and −2.06 for O. A line's dipole needn't follow from the mean Born charges, since their principal values run from 2.37 to 3.65 for Ca, from 0.84 to 6.15 for Ge, from 3.59 to 5.99 for Ir and from −3.61 to −0.99 for O.", "The remaining notes are on the crystal's structure and ground state.", "The magnetic order is undecided, since the states that were compared may fill their orbitals differently.", "Without a U, the gap in r²SCAN of a compound with moments on an open d shell can be several times too narrow."]}, "run_times": {"this_property": ["r²SCAN finite-difference Γ-point phonons with their ground state (36 atoms, 90 k-points, spin-polarised): 34 min on 16 vCPUs (Intel Xeon).", "r²SCAN single point with Berry-phase polarisation, 28 runs (36 atoms, 160 k-points, spin-polarised): 63 s to 5.1 min each on 16 vCPUs, summing to 75 min.", "HSE06 single point (36 atoms, 24 k-points, spin-polarised): 2.6 min on 16 vCPUs (Intel Xeon).", "HSE06 DFPT permittivity and Born charges with their ground state (36 atoms, 24 k-points, further k-points of its own for the field's response, spin-polarised): 16 min on 32 vCPUs (Intel Xeon).", "Together these used 38 vCPU-hours."]}}